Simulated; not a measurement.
{"material": "amorphous As₃₂Se₆₈", "nominal_atomic_percent": {"As": 32.0, "Se": 68.0}, "how_its_cells_were_made": "A learned potential (a NEP) cooled 6 melts of about 100 atoms (starting temperature 1200 K) at 0.7 K/ps, under 0.3 GPa, and another, PET-MAD, annealed them. VASP, in r²SCAN+rVV10 without spin, then relaxed each glass's atoms and volume at 0 K. The melts were cooled under a load, which was chosen to bring six trial glasses near their measured densities. So fast a quench leaves more disorder than a real glass has, and the composition may really crystallise or unmix.", "cell": "Number 6 of 6. One cell's values scatter about the glass's.", "atoms_in_the_cell": {"As": 32, "Se": 68}, "structure": {"method": "A learned potential's quench, last relaxed in r²SCAN+rVV10 by our DFT code.", "cubic_cell_side_angstrom": 14.351, "positions_angstrom": {"As": [[9.08, 9.53, 0.88], [11.07, 3.68, 9.86], [6.19, 2.01, 2.29], [13.9, 5.38, 9.32], [10.27, 2.54, 12.9], [4.45, 9.09, 13.79], [13.36, 4.52, 14.2], [3.64, 0.43, 6.6], [1.47, 6.52, 11.56], [12.04, 9.59, 11.13], [3.25, 0.33, 14.24], [12.68, 11.34, 7.87], [4.43, 11.79, 10.97], [0.57, 4.93, 5.73], [5.84, 1.27, 9.28], [7.6, 13.36, 12.94], [5.1, 11.23, 7.76], [6.99, 6.17, 1.99], [12.16, 7.71, 0.05], [1.4, 12.36, 8.16], [1.42, 1.82, 2.54], [9.06, 12.51, 5.71], [6.19, 4.72, 8.61], [11.96, 11.19, 13.8], [4.28, 5.35, 13.58], [10.26, 9.64, 4.44], [9.6, 5.94, 5.81], [2.06, 3.69, 7.36], [9.22, 3.64, 3.23], [14.17, 13.76, 4.29], [6.66, 7.91, 6.8], [5.59, 12.17, 1.12]], "Se": [[6.67, 8.33, 9.15], [5.41, 9.81, 1.56], [13.55, 11.46, 4.19], [10.76, 3.94, 5.23], [1.37, 10.6, 3.78], [6.9, 13.45, 6.36], [4.05, 6.19, 11.19], [4.24, 4.17, 10.01], [5.06, 6.06, 7.01], [5.94, 7.15, 13.79], [14.32, 11.28, 0.03], [7.96, 12.69, 0.85], [0.5, 14.06, 1.94], [11.81, 0.07, 4.2], [7.03, 1.36, 13.24], [9.87, 13.37, 12.07], [13.63, 3.05, 3.02], [1.61, 1.65, 6.16], [0.63, 3.23, 9.23], [5.03, 9.55, 6.06], [4.82, 1.03, 12.49], [11.44, 13.56, 13.81], [11.1, 7.41, 4.64], [4.64, 5.46, 2.38], [2.66, 12.61, 6.09], [10.37, 13.33, 7.53], [13.66, 13.52, 7.55], [7.13, 10.63, 9.02], [1.83, 14.1, 12.39], [1.23, 8.87, 11.64], [11.09, 3.88, 0.36], [0.81, 9.08, 14.1], [10.09, 7.21, 9.07], [9.29, 4.22, 11.4], [9.15, 10.19, 6.52], [11.89, 1.6, 2.37], [8.23, 9.39, 3.17], [1.4, 6.85, 9.0], [4.84, 3.52, 3.67], [0.44, 8.65, 2.78], [3.55, 10.23, 9.35], [12.25, 8.23, 9.07], [2.2, 2.46, 0.31], [9.8, 7.21, 0.42], [9.63, 9.79, 11.36], [8.02, 1.65, 3.85], [7.72, 5.25, 4.33], [12.24, 2.31, 11.53], [3.61, 0.38, 9.03], [2.44, 11.83, 12.35], [13.03, 5.36, 7.08], [2.23, 6.23, 14.22], [7.57, 4.2, 0.86], [11.16, 10.52, 1.62], [9.58, 7.44, 11.37], [9.38, 2.3, 8.84], [0.49, 10.2, 7.74], [5.87, 10.34, 12.32], [5.49, 12.6, 3.49], [7.3, 13.83, 8.66], [1.8, 7.0, 5.83], [12.61, 11.77, 10.28], [2.14, 7.22, 3.52], [5.94, 2.68, 7.32], [13.15, 6.14, 1.64], [12.78, 6.23, 12.57], [10.38, 1.32, 6.94], [4.55, 0.4, 3.37]]}}, "density": {"method": "The volume that VASP's r²SCAN+rVV10 gave after the learned potential's quench.", "known_error": "It was about 4% under the measured density in 32 chalcogenide glasses and films.", "g_per_cm3": 4.36}, "thermal_conductivity": {"method": "Calculated by the harmonic theory of Allen and Feldman, in r²SCAN+rVV10 without spin, by our plane-wave PAW DFT code. That relaxed the cell's atoms again at its volume, to 0.003 eV/Å, and found its force constants by perturbation theory, at 300 eV and Γ. They were interpolated to 4×4×4 wavevectors, with the long-ranged forces of the Born charges. A mode's diffusivity sums its couplings to the others by the heat flux, and we gave that sum's delta function a Gaussian's standard deviation of 0.37 meV, which is four spacings of the lower half of the modes. The modes have Bose–Einstein statistics, and the structure is frozen at every temperature. Anharmonicity, the long free paths of sound waves, any electrons' heat and a film's interfaces are left out.", "known_error": "It usually reads low, and it failed its check on changes. For about 35 chalcogenide glasses and films at room temperature, it gave a median of about 0.75 of the measured value, and 0.6 to 1.15 for eight in ten. Most bulk selenides read about 0.7, as did Ge₂Sb₂Te₅, the best-measured film, while one laboratory's films and two Te-rich glasses mostly read high. It followed the changes among bulk Ge–Ga–Se glasses, but among like tellurides it did worse than assuming none. Other temperatures are unchecked, and many such glasses soften or crystallise below 600 K.", "cautions": ["Some of these results are doubtful; see the notes after them."], "at_300_k_w_per_m_k": 0.153, "along_x_y_and_z_at_300_k_w_per_m_k": [0.138, 0.178, 0.142], "by_temperature_w_per_m_k": {"100 K": 0.137, "150 K": 0.146, "200 K": 0.15, "250 K": 0.152, "300 K": 0.153, "400 K": 0.154, "500 K": 0.155, "600 K": 0.155}, "notes_on_the_results": {"cautions": ["In this cell, some interpolated modes away from Γ are imaginary, and are left out."]}}, "dielectric_response": {"method": "Perturbation theory in r²SCAN+rVV10 by our DFT code, on one shifted k-point, with the ions' part from the harmonic modes at Γ. One soft mode can dominate that part in a cell.", "known_error": "These weren't checked against measurements, and defect levels in a quenched cell's gap can inflate them. In 99 chalcogenide cells the electronic constant was a median 6% above that of a method in VASP, and the static one 9%. In this cell, the program warned that the k-points may be too few for this response.", "electronic_dielectric_constant": 8.3, "static_dielectric_constant": 13.3, "mean_born_charges_e": {"As": 1.81, "Se": -0.85}}, "run_times": ["r²SCAN+rVV10 relaxation, perturbation theory with a field and Allen–Feldman sums in our DFT code (100 atoms): 1,026 s on 16 vCPUs (AMD EPYC)."]}